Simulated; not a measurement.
{"formula": "CrMn6SnN2", "space_group": "P4/mmm", "property": "optical response and colour of a metal", "method": {"name": "r²SCAN", "program": "dft", "known_error": "In our tests on 21 metals, its reflectance near 633 nm missed the measured one by 4 percentage points in the median, but by 19 to 28 in copper, TiN and AuAl₂, and in an earlier test by 38 in VN."}, "notes": ["The spectrum is that of independent particles, without local fields or spin–orbit coupling. The free electrons' damping isn't calculated, but taken as 0.1 eV. The transitions between bands are smeared by 0.1 eV, and their lifetimes, which would smooth peaks and dips, are left out.", "A reflectance is a flat surface's at normal incidence, and the colour is that of its mirror reflection in daylight. They and ε are means over polarisations. The film is free-standing and has that mean ε, and the sunlight is AM1.5G. The sphere is far smaller than the wavelength, and a value for a range is a mean over photon energy.", "These are the figures of the magnetic order that is given, and can change much with that order. The plasma energy and colour can be far off if the moments are false. Its magnetic order, with its orbitals, has less symmetry than the structure, and so adds to any difference between polarisations. Domains, or warmth, would average that part out.", "The lowest plasmon is taken as the first energy at which ε₁ rises through zero with an ε₂ under 2, or under 5 if that zero is sharp. The strongest peak of energy loss can lie far higher. Over 8 eV ε₁ often grazes zero, so the plasmon can be many eV wide, and another zero could have counted. Its energy hasn't been tested against measurement.", "The remaining notes are on the crystal's structure and ground state.", "r²SCAN can give a metal moments that are too large, or that the real one lacks, and can choose the wrong order.", "r²SCAN's large moments on Mn made several metals' volumes over 5% too large in our tests."], "caution": "The crystal's structure or ground state is in some doubt; see the notes after the results.", "values": {"unscreened_plasma_energy_of_free_electrons_eV": 2.95, "polarisation_of_plasmon_and_onset": "across c", "lowest_plasmon_eV": 14.63, "interband_onset_eV": null, "reflectance_percent": {"450 nm": 45, "550 nm": 50, "633 nm": 51, "650 nm": 51}, "permittivity_at_633_nm": {"ε1": 2.2, "ε2": 19}, "interband_ε2": {"0.5 eV": 46, "0.75 eV": 37, "1 eV": 30, "1.25 eV": 24, "1.5 eV": 20, "2 eV": 19, "3 eV": 12, "5 eV": 8.7}, "colour_CIELAB": {"L*": 76, "a*": -1, "b*": 5, "C*": 5}, "sunlight_absorbed_by_an_opaque_piece_percent": 47, "daylight_through_a_10_nm_film_percent": 27, "width_of_hyperbolic_range_eV": null, "absorption_of_a_small_sphere_in_water_um2_per_um3": {"400 to 700 nm": 17, "700 to 1350 nm": 6.1}, "mean_interband_ε2_from_800_to_2500_nm": 30}, "structure": {"cell": {"a": 4.074, "c": 7.934}, "sites": [["Cr", "1a", 0, 0, 0], ["Mn", "1b", 0, 0, 0.5], ["Mn", "1c", 0.5, 0.5, 0], ["Mn", "4i", 0, 0.5, 0.243], ["Sn", "1d", 0.5, 0.5, 0.5], ["N", "2g", 0, 0, 0.2498]], "relaxed_in": "r²SCAN", "starting_structure": "a calculated one, made by putting other elements into a structure from the Materials Project or the Crystallography Open Database and relaxing it with the learned potential PET-OMat"}, "ground_state": {"method": "r²SCAN", "program": "dft", "energy_above_hull_meV_per_atom": 37, "magnetic_order": "ferrimagnetic"}, "notes_on_the_results": {"notes": ["The free electrons' plasma energy is 2.95 eV (3.2 across c and 2.5 along c). The plasmon is given for light polarised across c, where the crystal conducts best. That polarisation's ε₁ first rises through zero at 0.92 eV, but with an ε₂ of 29 that is too damped to count as a plasmon. The lowest zero that is sharp, or has little loss, is the plasmon at 14.63 eV.", "For light polarised across c, the ε₂ of the transitions between bands is already over 1 at 0.3 eV, the lowest energy that is looked at, so no onset is given. A clear window, in which it stays under 1 just above the plasmon, is looked for only where the plasmon lies under 5 eV.", "At 633 nm, depending on the polarisation, the reflectance runs from 51 to 53%, a contrast of 3 points by the unrounded values.", "The absorption of a small sphere of it in water has no strong, clear peak between 0.5 and 5 eV, but rises to 53 μm² per μm³ by 5 eV. The sphere's plasmon needs ε₁ near −3.5 and a small ε₂.", "From 4.08 eV to 5.20 eV, ε₁ is negative for one polarisation and positive for another, and that is the widest of several such stretches. But to count as hyperbolic it has to be larger in size than ε₂ in both, and no such range is 0.05 eV wide. Within that stretch it comes nearest at 4.97 eV, where ε is −0.02 + 8.9i across c and 0.18 + 8.3i along c.", "The order of its spins splits polarisations that the structure makes alike, so its contrast between polarisations and any hyperbolic range may owe something to that order, and aren't given as values.", "The remaining notes are on the crystal's structure and ground state.", "In its magnetic order, a distortion strains the crystal by up to 1.4% and shifts atoms by up to 0.06 Å, which is averaged out in the structure that is given."]}, "run_times": {"this_property": ["r²SCAN single point with independent-particle optics (10 atoms, 648 k-points, 324-point k-mesh for the optics, 145 bands, k·p interpolation between the k-points, spin-polarised): 87 s on 16 vCPUs (AMD EPYC)."]}}